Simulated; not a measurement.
{"formula": "LiAuS", "space_group": "Fddd", "property": "lattice thermal conductivity", "of": {"temperature_K": 300}, "method": {"name": "the phonons' Boltzmann equation with three-phonon, four-phonon and isotope scattering, and wave-like tunnelling between branches, on forces from r²SCAN", "program": "The DFT code, phono3py 4.13 and FourPhonon 1.3, with our own scripts for the force constants", "known_error": "In our test of r²SCAN near 300 K on 7 crystals with such strongly damped phonons, it was typically a factor of 1.4 from the measured value, and mostly too low."}, "notes": ["The conductivity is a mean over directions, for the perfect lattice as it is at 0 K, whether or not that survives to this temperature.", "The force constants were fitted to the forces in 118 randomly displaced supercells, with Born charges found by perturbation theory with r²SCAN.", "The strongest bonds set the cubic forces' share, which says little of a loosely held atom.", "The carriers' medians are weighted by the heat that each mode carries, and that of the free path needn't be the product of the other two. These medians follow whichever modes still carry the heat, so more scattering can raise them.", "Branches are counted from the lowest at each wavevector.", "The phonons' mesh has 700 wavevectors, and a listed mode's share of the heat is that of all its equivalent wavevectors together. The modes nearest Γ also stand for the longer waves that the mesh misses, so their shares, and those of the lowest frequencies, depend on the mesh. The four-phonon rates are sampled at random, so the lifetime and share of a mode that is scattered mostly that way can be far off.", "Tunnelling between branches is in the conductivity, and is left out of the shares of the heat and of the medians.", "Wavevectors q are in the reciprocal axes of the conventional cell.", "The values leave out spin–orbit coupling.", "The remaining notes are on the crystal's structure and ground state.", "The gap in r²SCAN is typically 20 to 30% too narrow, by our tests.", "With spin–orbit coupling a gap in r²SCAN is usually too narrow, so it needn't be nearer the real one than the gap without."], "caution": "Some of these results are doubtful; see the notes after them.", "structure": {"origin_choice": 2, "cell": {"a": 9.052, "b": 8.986, "c": 11.246}, "sites": [["Li", "16g", 0.125, 0.125, 0.4767], ["Au", "16c", 0, 0, 0], ["S", "16f", 0.125, 0.4123, 0.125]], "relaxed_in": "r²SCAN", "starting_structure": "a measured one from the Crystallography Open Database"}, "values": {"conductivity_W_per_m_K": 1.7, "conductivity_by_axis_W_per_m_K": {"a": 1.7, "b": 1.3, "c": 2.1}, "isotopically_pure_conductivity_W_per_m_K": 1.7, "conductivity_in_100_nm_grains_W_per_m_K": 1.4, "conductivity_by_axis_within_one_100_nm_grain_W_per_m_K": {"a": 1.4, "b": 1.0, "c": 1.6}, "frequency_below_which_heat_is_carried_in_100_nm_grains_cm-1": {"50%": 37, "90%": 119}, "percent_of_heat_by_the_lowest_three_branches_in_100_nm_grains": 47, "lattice_thermal_diffusivity_mm2_per_s": 0.86, "isochoric_heat_capacity_MJ_per_m3_K": 1.98, "heat_carriers": {"median_free_path_nm": 13, "median_speed_km_per_s": 1.3, "median_lifetime_ps": 12, "percent_of_heat_capacity_that_carries_half_the_heat": 1.8}, "frequency_below_which_heat_is_carried_cm-1": {"50%": 31, "90%": 109}, "percent_of_heat_by_frequency_cm-1": {"0 to 20": 27, "20 to 40": 35, "40 to 60": 11, "60 to 80": 11, "80 to 100": 4, "100 to 120": 4, "120 to 140": 2, "140 to 160": 2, "over 160": 4}, "percent_of_heat_by_branch": {"1": 15, "2": 24, "3": 16, "4": 12, "5": 2, "6": 2, "7 to 36": 29}, "modes_that_carry_the_most_heat": [{"branch": 3, "at": "q = (0, 0, 1/5)", "equivalent_wavevectors": 2, "frequency_cm-1": 17, "speed_km_per_s": 2.8, "lifetime_ps": 67, "percent_of_heat": 3.0}, {"branch": 2, "at": "q = (1/5, 0, 0)", "equivalent_wavevectors": 2, "frequency_cm-1": 12, "speed_km_per_s": 1.6, "lifetime_ps": 130, "percent_of_heat": 2.6}, {"branch": 2, "at": "q = (0, 0, 1/5)", "equivalent_wavevectors": 2, "frequency_cm-1": 10, "speed_km_per_s": 1.6, "lifetime_ps": 160, "percent_of_heat": 2.5}, {"branch": 3, "at": "q = (0, 1/7, 0)", "equivalent_wavevectors": 2, "frequency_cm-1": 16, "speed_km_per_s": 2.9, "lifetime_ps": 53, "percent_of_heat": 2.3}, {"branch": 2, "at": "q = (1/5, 1/7, 0)", "equivalent_wavevectors": 4, "frequency_cm-1": 14, "speed_km_per_s": 1.6, "lifetime_ps": 68, "percent_of_heat": 1.9}, {"branch": 4, "at": "q = (1/5, 1/7, 1/5)", "equivalent_wavevectors": 8, "frequency_cm-1": 30, "speed_km_per_s": 2.4, "lifetime_ps": 16, "percent_of_heat": 1.8}, {"branch": 2, "at": "q = (1/5, 1/7, 1/5)", "equivalent_wavevectors": 8, "frequency_cm-1": 16, "speed_km_per_s": 1.5, "lifetime_ps": 37, "percent_of_heat": 1.6}, {"branch": 3, "at": "q = (0, 1/7, 1/5)", "equivalent_wavevectors": 4, "frequency_cm-1": 23, "speed_km_per_s": 2.5, "lifetime_ps": 23, "percent_of_heat": 1.5}], "heat_capacity_weighted_anharmonic_linewidth_percent_of_frequency": 5.1, "cubic_forces_at_classical_thermal_displacements_percent_of_harmonic": 25, "four_phonon_percent_of_heat_carrying_phonons_scattering": 22, "tunnelling_percent_of_conductivity": 12}, "ground_state": {"method": "r²SCAN", "program": "dft", "energy_above_hull_meV_per_atom": 0, "magnetic_order": "none"}, "notes_on_the_results": {"notes": ["The conductivity would be 31% higher without four-phonon scattering, and 1% higher in the relaxation-time approximation.", "Our own correction for the longest sound waves, which phono3py's mesh samples poorly, gives 10% of the conductivity.", "The grains' walls are taken to scatter every phonon. The conductivity in grains includes 0.21 W/(m K) of tunnelling, which was calculated again with the walls' scattering added to the modes' widths. The values by axis within one grain include tunnelling.", "Tunnelling isn't calculated again for the mean values without four-phonon scattering and with one isotope of each element, but is held at 0.21 W/(m K).", "By the fitted force constants, the lowest optical mode at Γ is 23 cm⁻¹, with 96% of its kinetic energy on Au; and the lowest mode of the waves that double the cell, at q = (1/2, 1/2, 1/2), is 26 cm⁻¹, with 93% of its kinetic energy on Au. Under 40 cm⁻¹ the fit can be off by tens of cm⁻¹, and can hide a weak instability. A mode can be low because its atoms are heavy, so these shares needn't show which atom is held most loosely.", "At 300 K its phonons are strongly damped. Heat then also shifts their frequencies, which is left out, and can change the value by a third or more.", "A separate calculation of its harmonic spectrum, by frozen waves, found no imaginary mode at its own wavevectors.", "The remaining notes are on the crystal's structure and ground state.", "Learned potentials relaxed some other structures of this formula and put them higher, and DFT didn't calculate them, so one may still be lower."]}, "run_times": {"this_property": ["Drawing of randomly displaced supercells: 2 s on 4 vCPUs (AMD EPYC).", "r²SCAN single point, 110 runs: from 6 s (36 atoms, 12 k-points) to 25 s (60 atoms, 12 k-points) on 16 vCPUs (AMD EPYC), summing to 20 min.", "r²SCAN single point, 12 runs (36 atoms, 9 k-points): 19 to 23 s each on 4 vCPUs (AMD EPYC), summing to 4.1 min.", "r²SCAN DFPT permittivity and Born charges with their ground state (12 atoms, 75 k-points, 6×6×6 k-mesh for the density and further k-points of its own for the field's response): 43 s on 16 vCPUs (AMD EPYC).", "phono3py and FourPhonon, phonon Boltzmann transport with three-phonon scattering and randomly sampled four-phonon processes, after a fit of force constants to given forces (12 atoms, 700 three-phonon q-points): 3.9 min on 16 vCPUs (AMD EPYC).", "Together these used 6.9 vCPU-hours."]}}